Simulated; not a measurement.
{"formula": "Y3BiO3", "space_group": "C2/m", "property": "quasiparticle band gap", "method": {"name": "G₀W₀ from r²SCAN, without phonons or spin–orbit coupling, but for the values that name the coupling", "program": "dft", "known_error": "In our tests on nine simple compounds of Tl, Pb or Bi, G₀W₀ from r²SCAN was 0.3 eV too wide on average with spin–orbit coupling."}, "notes": ["For the gap with spin–orbit coupling, each band edge is moved as the coupling moves it in r²SCAN.", "The DFT code gives the quasiparticle levels, and our own scripts extrapolate them in plane waves and k-points and interpolate them onto a denser mesh of k-points.", "Coordinates of k are in the reciprocal axes of the conventional cell."], "caution": "Some of these results are doubtful; see the notes after them.", "structure": {"cell": {"a": 13.114, "b": 3.897, "c": 11.737, "beta": 118.43}, "sites": [["Y", "4i", 0.1221, 0, 0.4403], ["Y", "4i", 0.1291, 0, 0.9038], ["Y", "4i", 0.3459, 0, 0.795], ["Bi", "4i", 0.3815, 0, 0.3197], ["O", "4i", 0.0623, 0, 0.1911], ["O", "4i", 0.3108, 0, 0.5922], ["O", "4i", 0.3374, 0, 0.9857]], "relaxed_in": "r²SCAN", "starting_structure": "a guess, made by putting other elements into another crystal's structure, and relaxing or resizing it with learned potentials"}, "values": {"band_gap_eV": 1.04, "gap_type": "indirect", "valence_top_at": "zone-boundary point k = (0, 0, 0.5)", "conduction_bottom_at": "near k = (1, 0.33, 0)", "least_direct_gap_eV": 1.5, "least_direct_gap_at": "Γ", "numerical_error_eV": 0.06, "quasiparticle_weight_at_valence_top": 0.78, "quasiparticle_weight_at_conduction_bottom": 0.77, "gap_between_the_same_states_in_r²SCAN_eV": 0.48, "gap_between_the_same_states_with_bare_exchange_eV": 5.3, "band_gap_with_spin_orbit_eV": 1.02, "least_direct_gap_with_spin_orbit_eV": 1.52}, "ground_state": {"method": "r²SCAN", "program": "dft", "energy_above_hull_meV_per_atom": 36, "band_gap_eV": 0.48, "band_gap_with_spin_orbit_eV": 0.47, "magnetic_order": "none"}, "notes_on_the_results": {"notes": ["Those differ slightly, which adds to the error of any difference between the runs, and can by itself fail a check.", "On 54 k-points, with the screening and the empty bands cut off at 100 eV, G₀W₀'s gap is an unconverged 0.97 eV. Extrapolating the mesh, from 24 and 54 points, changes that by +0.01 eV. Extrapolating the basis, by runs with harder PAW files and cutoffs of up to 260 eV on a coarser mesh, and by a remainder that is fitted to higher cutoffs in small cells, changes it by +0.05 eV. The numerical error is about ±0.06 eV, mostly from the basis.", "Spin–orbit coupling changes r²SCAN's gap by under 0.02 eV."]}, "run_times": {"this_property": ["G₀W₀@r²SCAN quasiparticle energies with their ground state (14 atoms, 24 k-points, 665 bands, 100 eV screening cutoff): 22 s on 16 vCPUs (AMD EPYC).", "G₀W₀@r²SCAN quasiparticle energies with their ground state (14 atoms, 54 k-points, 665 bands, 100 eV screening cutoff): 28 s on 60 vCPUs (Intel Xeon).", "G₀W₀@r²SCAN quasiparticle energies with their ground state (14 atoms, 3 k-points, 665 bands, 100 eV screening cutoff): 14 s on 4 vCPUs (AMD EPYC).", "G₀W₀@r²SCAN quasiparticle energies with their ground state, 2 runs (14 atoms, 3 k-points): 2.0 min (718 bands, 105 eV screening cutoff) and 11 min (1,343 bands, 165 eV screening cutoff) on 4 vCPUs (AMD EPYC).", "G₀W₀@r²SCAN quasiparticle energies with their ground state (14 atoms, 3 k-points, 2,585 bands, 260 eV screening cutoff): 6.6 min on 16 vCPUs (AMD EPYC).", "r²SCAN single point with band energies (14 atoms, 108 k-points, bands at 22 k-points): 7 s on 16 vCPUs (AMD EPYC).", "r²SCAN single point with band energies (14 atoms, 108 k-points, bands at 1 k-point): 19 s on 4 vCPUs (AMD EPYC).", "r²SCAN+SOC single point with band energies (14 atoms, 81 k-points, with a search for the band edges over many further k-points): 23 s on 16 vCPUs (AMD EPYC).", "Together these used 3.4 vCPU-hours."]}}